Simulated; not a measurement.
{"formula": "LaAl3(BO3)4", "space_group": "R32", "property": "band gap under pressure", "method": {"name": "r²SCAN, from cells of slightly less and more volume with the shape and atoms relaxed, at 0 K", "program": "dft", "known_error": "In our tests of r²SCAN on nine mostly stiff crystals without moments, the gap's dE/d ln V was on average 1.0 eV from the measured one and its dE/dP 7 meV per GPa, though a soft crystal's error per GPa can be many times that."}, "notes": ["The remaining notes are on the crystal's structure and ground state.", "The gap in r²SCAN is typically 20 to 30% too narrow, by our tests."], "caution": "Some of these results are doubtful; see the notes after them.", "structure": {"cell": {"a": 9.366, "c": 7.357}, "sites": [["La", "3a", 0, 0, 0], ["Al", "9d", 0.5567, 0, 0], ["B", "3b", 0, 0, 0.5], ["B", "9e", 0.4402, 0, 0.5], ["O", "9e", 0.589, 0, 0.5], ["O", "9e", 0.8514, 0, 0.5], ["O", "18f", 0.0345, 0.2225, 0.195]], "relaxed_in": "r²SCAN", "starting_structure": "a calculated one from the Alexandria database"}, "values": {"gap_slope_with_pressure_meV_per_GPa": null, "gap_slope_with_log_volume_eV": null, "least_direct_gap_slope_with_log_volume_eV": -5.75, "hydrostatic_bulk_modulus_GPa": 186}, "ground_state": {"method": "r²SCAN", "program": "dft", "energy_above_hull_meV_per_atom": 0, "band_gap_eV": 5.41, "magnetic_order": "none"}, "notes_on_the_results": {"notes": ["With 2% less and more volume (steps of 0.02 in ln V), and the shape and atoms relaxed, the pressure changes by +3.87 and −3.57 GPa, which is a bulk modulus of 186 GPa. Each 1% of volume changes a by 0.21% and c by 0.57%.", "The r²SCAN gap changes by +95 meV when squeezed and by −105 meV when stretched. Those make no single slope. The squeezed side alone gives a dE/d ln V of −4.73 eV and the stretched side −5.23, and neither counts as a result.", "The least direct gap changes by +112 meV when squeezed and by −118 meV when stretched, so its dE/d ln V is −5.75 eV and its dE/dP is 30.9 meV per GPa."]}, "run_times": {"this_property": ["r²SCAN relaxation in a fixed cell, 5 runs (20 atoms, 208 k-points): from 11 s (2 steps) to 20 s (5 steps) on 16 vCPUs (AMD EPYC), summing to 72 s.", "r²SCAN single point with band energies, 3 runs (20 atoms, bands at 33 k-points): from 18 s (4×4×4 k-mesh) to 21 s (54 k-points) on 4 vCPUs (AMD EPYC), summing to 58 s.", "Together these used 23 vCPU-minutes."]}}